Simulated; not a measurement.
{"material": "amorphous SiO₂/largely crystalline HfO₂ with an oxide layer of 75% Ta and 25% Y", "family": "dipole layers between amorphous silica and largely crystalline hafnia", "design": {"dopant": "Ta", "codopant": "Y", "share": 25}, "added_cations_1e14_per_cm2": {"Ta": 5.44, "Y": 1.81}, "method": "Learned potentials made this structure. NEP89 quenched the two films, and PET-MAD relaxed them, and then, with every mass set to 25 u, melted the middle of the stack at 5000 K, held it at 3200 K for 4.5 ps, cooled it to 1400 K in 9 ps and then to 100 K, and relaxed it. r²SCAN at 500 eV (PAW, Γ point, dipole correction) then relaxed it for up to 12 steps, towards 0.12 eV/Å. Atoms tagged 0 stayed where the potentials put them, and those tagged 2 moved as one body. The undoped stacks' and crystalline oxides' values were calculated beforehand in the DFT code, with the same PAW files. A threshold shift is the vacuum step of a blank, which is the same stack with a layer of HfO₂, less this stack's.", "check_against_measurements": "This method missed its check: for six elements, differences between mean shifts were 0.32 V off, where 0.25 was allowed and predicting no change gives 0.44. That supports a large change's direction, and not its size. The other quantities are unchecked. Measured with Y alone, in other stacks: −0.14 V for 0.1 nm of its oxide, and −0.22 V for 0.7 nm (Zheng et al., IEEE Transactions on Electron Devices, 2022).", "limits": "There is no silicon channel, gate metal or fixed charge, and the layer was put at the interface by hand. The potentials have no explicit long-range electrostatics. PET-MAD's energies favour large dipoles more than r²SCAN's do, so it probably exaggerates differences between layers. The slab's free faces can set its gap. The melt's height is fixed by an assumed volume for each oxide, which the added thickness mostly repeats.", "note": "This is one small glass. Its step scatters from glass to glass by 0.6 to 1.2 V, depending on the layer, so only the mean of many is a prediction. A state's shares are as the DFT code divides it among the atoms, and another division would give other shares.", "zero_of_the_shifts": "The blank only adds HfO₂ to HfO₂, which should shift nothing, yet its vacuum step lies 0.26 ± 0.05 V from that of the stack with no layer, for an unknown cause. So the zero of these shifts is unsure by about that much, and those from the blank were mostly more negative than the measured ones. This layer's mean shift is negative from the blank and positive from the stack with no layer, so the calculation doesn't show which way it moves a threshold.", "threshold_shift_of_all_cells_V": {"mean": -0.207, "standard_error": 0.069, "cells": 126, "mean_from_the_stack_with_no_layer": 0.056}, "r2SCAN": {"vacuum_step_hafnia_less_silica_eV": -2.089, "slab_gap_eV": 3.648, "highest_filled_state_shares": {"Si": 0.04, "O": 0.95, "Hf": 0.0, "Y": 0.01, "Ta": 0.0}, "lowest_empty_state_shares": {"Si": 0.01, "O": 0.35, "Hf": 0.09, "Y": 0.0, "Ta": 0.56}, "threshold_shift_V": 0.248, "largest_force_left_eV_per_angstrom": 0.106, "dopants": {"Ta": {"effective_coordination_number": 4.85, "oxygen_bond_angstrom": 1.919, "share_of_its_oxygens_on_Si": 0.23, "share_of_its_oxygens_on_Hf": 0.54}, "Y": {"effective_coordination_number": 5.28, "oxygen_bond_angstrom": 2.219, "share_of_its_oxygens_on_Si": 0.6, "share_of_its_oxygens_on_Hf": 0.3}}, "Si_O_Si_bridges": 41, "oxygens_on_one_Si": 14, "O_O_bonds": 0}, "structure_from_the_learned_potentials": {"cell_angstrom": [10.5, 10.5, 30.0], "elements": "Si O O O O Si Si O O O Si O Si O O Si Si O Si Si O O O O O O O Si O O Si O O O O O O O Si O Si Si O O Si O Si O O O O Si O O O O Si O O O Si O O Si O O Si O O Si Si Si O O O O Hf O O Hf Hf O O O O O Hf O O O O O Hf O O O Hf O O O O O O Hf O O Hf Hf Hf O O O O O Hf O O Hf Hf Hf O O Hf O O Hf O O O O Hf Hf O O Hf O Hf O Hf Hf O Hf Hf O Y O Y O O Ta Ta O Ta O O Ta O O O O Ta O O O O O O Ta O O", "tags": "11111010010010001101010101001101001111001001101010010010000111100101101111211121121112111212112221221111212212122111111222222121212211222212222211111111111111111111111111", "positions_angstrom": [[6.933, 0.563, 14.928], [7.195, 9.258, 12.187], [1.735, 1.043, 12.415], [5.819, 2.382, 10.014], [0.717, 8.782, 15.478], [1.683, 9.349, 6.087], [9.354, 6.481, 9.833], [3.358, 4.165, 8.683], [4.925, 0.256, 5.845], [8.941, 7.414, 11.066], [9.61, 0.079, 6.272], [5.833, 0.377, 8.312], [4.69, 1.755, 11.021], [0.012, 7.313, 8.964], [5.95, 8.423, 5.515], [5.747, 9.278, 8.581], [7.407, 2.149, 9.982], [2.61, 6.923, 12.642], [7.364, 8.308, 6.359], [4.051, 4.022, 13.054], [2.105, 6.207, 7.93], [6.09, 4.087, 16.632], [8.967, 1.576, 6.093], [9.8, 3.914, 12.904], [4.511, 8.769, 7.636], [5.668, 8.787, 10.056], [7.072, 8.589, 7.943], [4.584, 9.181, 6.042], [9.737, 5.045, 10.588], [0.654, 4.265, 16.292], [1.116, 0.447, 8.392], [4.645, 5.34, 12.3], [8.209, 4.13, 6.784], [3.106, 8.949, 5.364], [9.649, 0.122, 12.03], [2.796, 9.79, 14.104], [7.943, 3.262, 11.017], [4.98, 0.234, 11.603], [8.014, 2.541, 7.016], [8.266, 6.064, 8.684], [8.018, 0.207, 12.148], [0.682, 6.831, 7.559], [0.907, 7.991, 6.48], [10.432, 2.374, 10.92], [5.65, 9.244, 11.578], [1.533, 2.036, 8.377], [9.46, 3.618, 11.357], [8.243, 2.182, 8.587], [1.672, 5.069, 10.377], [2.145, 10.183, 7.399], [6.48, 2.259, 6.608], [0.494, 0.894, 11.354], [10.131, 0.107, 7.829], [10.202, 5.732, 6.903], [4.598, 2.681, 12.337], [7.892, 6.78, 6.19], [8.597, 5.654, 7.134], [3.987, 2.076, 7.417], [8.492, 9.428, 5.952], [4.692, 4.097, 14.604], [3.961, 6.708, 11.734], [3.723, 6.526, 10.12], [7.339, 0.99, 13.39], [5.31, 1.259, 7.049], [0.48, 10.253, 5.393], [3.403, 1.841, 10.05], [3.064, 2.584, 8.615], [0.995, 0.111, 10.008], [4.842, 8.011, 12.238], [2.675, 5.5, 9.25], [2.06, 0.812, 14.024], [5.978, 4.953, 15.248], [0.74, 8.69, 12.671], [3.588, 5.315, 20.964], [1.89, 9.308, 22.822], [9.092, 8.092, 19.402], [7.346, 9.347, 19.38], [2.427, 6.678, 15.393], [8.889, 9.308, 22.821], [9.416, 8.076, 12.91], [2.021, 6.683, 20.454], [3.641, 8.982, 24.635], [0.123, 0.733, 20.872], [9.264, 3.132, 19.369], [8.69, 3.566, 16.904], [1.886, 1.335, 22.621], [10.431, 2.865, 17.731], [0.177, 5.856, 20.862], [7.2, 5.235, 21.044], [5.389, 4.056, 22.821], [4.583, 2.328, 18.226], [8.89, 4.06, 22.824], [5.472, 6.344, 20.545], [8.894, 9.37, 14.29], [3.639, 1.289, 24.575], [0.138, 6.541, 24.585], [3.641, 10.42, 23.104], [6.808, 8.071, 17.744], [7.14, 6.54, 24.58], [1.891, 4.059, 22.819], [8.51, 0.346, 18.955], [7.077, 0.181, 21.022], [3.564, 10.488, 20.915], [5.31, 1.339, 20.293], [0.142, 3.73, 24.634], [5.432, 4.979, 19.04], [5.389, 7.835, 24.211], [0.139, 10.422, 23.105], [3.607, 3.955, 19.1], [7.138, 3.73, 24.636], [8.301, 5.742, 18.67], [0.139, 8.983, 24.634], [8.887, 1.336, 22.624], [3.712, 2.582, 20.641], [7.326, 3.975, 18.38], [0.415, 6.669, 17.481], [1.797, 8.438, 19.59], [8.737, 1.518, 20.448], [8.734, 6.508, 20.547], [8.889, 7.836, 24.211], [8.891, 6.587, 22.627], [3.641, 6.539, 24.583], [5.389, 2.584, 24.21], [5.387, 1.335, 22.624], [0.139, 1.289, 24.577], [1.964, 1.399, 20.364], [7.138, 8.981, 24.635], [0.034, 1.06, 17.144], [5.387, 6.583, 22.627], [6.941, 7.759, 20.618], [8.89, 2.584, 24.21], [1.889, 7.837, 24.214], [5.396, 10.146, 19.096], [6.843, 2.558, 19.846], [0.14, 5.174, 23.112], [5.39, 9.306, 22.819], [3.64, 5.173, 23.109], [7.14, 1.288, 24.581], [4.354, 2.596, 16.187], [7.14, 5.172, 23.109], [1.888, 6.587, 22.63], [1.89, 2.584, 24.207], [7.141, 10.422, 23.107], [3.639, 3.73, 24.634], [9.16, 4.703, 14.901], [0.558, 0.777, 14.607], [1.086, 5.269, 12.357], [2.451, 0.352, 18.713], [2.486, 4.012, 13.248], [5.601, 8.207, 16.38], [1.814, 8.186, 14.132], [4.043, 8.626, 17.325], [9.15, 7.25, 17.494], [8.462, 6.486, 15.996], [2.977, 1.756, 14.972], [3.441, 9.334, 19.151], [3.261, 4.227, 16.977], [9.17, 9.047, 17.047], [8.232, 0.84, 15.819], [4.085, 7.755, 20.186], [1.891, 5.589, 16.794], [7.632, 0.711, 10.668], [5.473, 6.508, 15.611], [6.258, 9.523, 15.217], [5.748, 1.484, 15.449], [10.297, 6.524, 13.792], [7.169, 4.874, 14.233], [9.871, 10.314, 15.77], [2.429, 5.726, 18.709], [1.607, 2.983, 19.082]]}, "structure_after_r2SCAN": {"cell_angstrom": [10.5, 10.5, 30.0], "elements": "Si O O O O Si Si O O O Si O Si O O Si Si O Si Si O O O O O O O Si O O Si O O O O O O O Si O Si Si O O Si O Si O O O O Si O O O O Si O O O Si O O Si O O Si O O Si Si Si O O O O Hf O O Hf Hf O O O O O Hf O O O O O Hf O O O Hf O O O O O O Hf O O Hf Hf Hf O O O O O Hf O O Hf Hf Hf O O Hf O O Hf O O O O Hf Hf O O Hf O Hf O Hf Hf O Hf Hf O Y O Y O O Ta Ta O Ta O O Ta O O O O Ta O O O O O O Ta O O", "tags": "11111010010010001101010101001101001111001001101010010010000111100101101111211121121112111212112221221111212212122111111222222121212211222212222211111111111111111111111111", "positions_angstrom": [[6.914, 0.654, 14.829], [7.209, 9.272, 12.176], [1.75, 1.093, 12.35], [5.818, 2.384, 10.009], [0.712, 8.854, 15.388], [1.683, 9.349, 6.087], [9.345, 6.494, 9.819], [3.358, 4.165, 8.683], [4.925, 0.256, 5.845], [8.913, 7.432, 11.039], [9.61, 0.079, 6.272], [5.833, 0.377, 8.312], [4.688, 1.748, 11.001], [0.012, 7.313, 8.964], [5.95, 8.423, 5.515], [5.747, 9.278, 8.581], [7.403, 2.139, 9.969], [2.588, 6.968, 12.562], [7.364, 8.308, 6.359], [4.008, 4.039, 12.97], [2.105, 6.207, 7.93], [6.022, 4.208, 16.524], [8.967, 1.576, 6.093], [9.794, 3.918, 12.87], [4.511, 8.769, 7.636], [5.679, 8.783, 10.055], [7.072, 8.589, 7.943], [4.584, 9.181, 6.042], [9.73, 5.061, 10.573], [0.598, 4.286, 16.109], [1.116, 0.447, 8.392], [4.613, 5.346, 12.216], [8.209, 4.13, 6.784], [3.106, 8.949, 5.364], [9.654, 0.19, 11.991], [2.816, 9.833, 13.997], [7.946, 3.238, 11.015], [4.983, 0.234, 11.593], [8.014, 2.541, 7.016], [8.266, 6.064, 8.684], [8.028, 0.231, 12.106], [0.682, 6.831, 7.559], [0.907, 7.991, 6.48], [10.45, 2.41, 10.86], [5.659, 9.249, 11.571], [1.533, 2.036, 8.377], [9.46, 3.625, 11.322], [8.243, 2.182, 8.587], [1.674, 5.065, 10.374], [2.145, 10.183, 7.399], [6.48, 2.259, 6.608], [0.499, 0.934, 11.307], [10.131, 0.107, 7.829], [10.202, 5.732, 6.903], [4.566, 2.679, 12.309], [7.892, 6.78, 6.19], [8.597, 5.654, 7.134], [3.987, 2.076, 7.417], [8.492, 9.428, 5.952], [4.641, 4.147, 14.516], [3.95, 6.735, 11.684], [3.711, 6.56, 10.076], [7.309, 1.065, 13.29], [5.31, 1.259, 7.049], [0.48, 10.253, 5.393], [3.402, 1.822, 10.036], [3.064, 2.584, 8.615], [1.002, 0.102, 9.998], [4.858, 8.009, 12.229], [2.675, 5.5, 9.25], [2.082, 0.852, 13.942], [5.92, 5.032, 15.116], [0.682, 8.716, 12.616], [3.467, 5.418, 20.785], [1.763, 9.416, 22.636], [8.982, 8.183, 19.244], [7.237, 9.435, 19.207], [2.38, 6.717, 15.268], [8.762, 9.416, 22.634], [9.349, 8.098, 12.874], [1.904, 6.8, 20.261], [3.513, 9.09, 24.448], [0.009, 0.808, 20.696], [9.147, 3.238, 19.237], [8.6, 3.691, 16.776], [1.759, 1.444, 22.434], [10.332, 2.986, 17.596], [0.064, 5.958, 20.682], [7.078, 5.334, 20.859], [5.262, 4.165, 22.634], [4.547, 2.412, 18.139], [8.763, 4.168, 22.638], [5.351, 6.455, 20.368], [8.889, 9.478, 14.202], [3.512, 1.397, 24.389], [0.011, 6.65, 24.399], [3.514, 10.529, 22.918], [6.73, 8.173, 17.56], [7.012, 6.648, 24.394], [1.763, 4.168, 22.633], [8.391, 0.441, 18.774], [6.959, 0.268, 20.839], [3.446, 10.567, 20.72], [5.188, 1.436, 20.084], [0.015, 3.838, 24.448], [5.316, 5.077, 18.89], [5.262, 7.944, 24.024], [0.011, 10.531, 22.919], [3.494, 4.051, 18.978], [7.011, 3.838, 24.45], [8.192, 5.842, 18.495], [0.011, 9.092, 24.448], [8.76, 1.444, 22.438], [3.585, 2.662, 20.494], [7.225, 4.067, 18.26], [0.273, 6.666, 17.267], [1.684, 8.525, 19.341], [8.613, 1.607, 20.268], [8.621, 6.601, 20.365], [8.762, 7.944, 24.025], [8.763, 6.696, 22.44], [3.514, 6.648, 24.396], [5.262, 2.693, 24.024], [5.26, 1.443, 22.438], [0.012, 1.398, 24.391], [1.851, 1.473, 20.181], [7.01, 9.09, 24.449], [-0.026, 1.181, 17.056], [5.26, 6.691, 22.441], [6.821, 7.854, 20.443], [8.762, 2.693, 24.024], [1.761, 7.945, 24.028], [5.288, 10.226, 18.908], [6.744, 2.647, 19.721], [0.013, 5.283, 22.925], [5.263, 9.415, 22.632], [3.513, 5.282, 22.923], [7.013, 1.397, 24.395], [4.332, 2.672, 16.093], [7.013, 5.28, 22.922], [1.761, 6.696, 22.443], [1.762, 2.693, 24.02], [7.014, 10.531, 22.921], [3.512, 3.839, 24.448], [9.084, 4.793, 14.792], [0.589, 0.828, 14.543], [1.054, 5.306, 12.327], [2.38, 0.458, 18.509], [2.448, 4.032, 13.188], [5.532, 8.291, 16.186], [1.8, 8.253, 14.038], [3.967, 8.721, 17.124], [9.042, 7.33, 17.32], [8.316, 6.652, 15.798], [2.999, 1.787, 14.89], [3.341, 9.418, 18.923], [3.178, 4.264, 16.865], [9.166, 9.133, 16.939], [8.213, 0.916, 15.724], [3.954, 7.86, 20.009], [1.808, 5.62, 16.637], [7.623, 0.685, 10.616], [5.407, 6.588, 15.427], [6.209, 9.627, 15.066], [5.762, 1.599, 15.379], [10.225, 6.549, 13.735], [7.103, 4.922, 14.094], [9.859, 10.4, 15.68], [2.299, 5.803, 18.551], [1.494, 3.076, 18.947]]}, "run_times": ["melt and quench of 2 cells with the learned potential PET-MAD, 64 runs (170 atoms): 2,291 to 6,774 s each on 4 vCPUs (AMD EPYC, Intel Xeon).", "r²SCAN relaxation, 128 runs (170 atoms): 118 to 1,296 s each on 16 vCPUs (AMD EPYC, Intel Xeon).", "HSE06 single point, 4 runs (170 atoms): 442 to 1,157 s each on 16 vCPUs (AMD EPYC)."]}